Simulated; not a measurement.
{"formula": "CaCo2O4", "space_group": "Pnma", "property": "point defect", "of": {"defect": "Co vacancy", "site": ["Co", "4c", 0.056, 0.25, 0.3883]}, "method": {"name": "HSE06 supercell at one k-point, with the atoms held where r²SCAN left them after a search in PBEsol, and corrected for its size", "program": "VASP 6.6.1, with our DFT code for the band gap and the permittivities, and pydefect 0.10.1 for the correction"}, "notes": ["At a charge of −1 or above, the vacancy's holes can bond the anions around it in many ways. So further starting structures brought those anions together, or moved one towards the empty site. The most promising new structures, if any, were also relaxed in r²SCAN, and count where it finds them clearly lower. A still lower one isn't ruled out. This method has missed carriers that trap themselves on low-spin Co in its oxides, so it may miss one on Co here, and a level near a band edge may in truth be deeper.", "HSE06 may make the gap of a non-magnetic compound of Co far too wide, as it does pyrite's by over 1 eV, so levels may lie nearer one edge or both than is given.", "The remaining notes are on the crystal's structure and ground state.", "A real form can lie above another if it is made at high pressure or temperature. DFT can also misrank two forms, as r²SCAN puts rutile above anatase, and hcp Co above bcc.", "The gap in r²SCAN is typically 20 to 30% too narrow, by our tests."], "caution": "Some of these results are doubtful; see the notes after them.", "structure": {"cell": {"a": 8.763, "b": 2.899, "c": 10.244}, "sites": [["Ca", "4c", 0.2385, 0.25, 0.1638], ["Co", "4c", 0.056, 0.25, 0.3883], ["Co", "4c", 0.0844, 0.25, 0.9024], ["O", "4c", 0.0804, 0.25, 0.5719], ["O", "4c", 0.3026, 0.25, 0.8453], ["O", "4c", 0.3862, 0.25, 0.5235], ["O", "4c", 0.4681, 0.25, 0.288]], "relaxed_in": "r²SCAN", "starting_structure": "a calculated one from the Materials Project"}, "values": {"host_band_gap_eV": 3.56, "stable_charges": null, "transition_levels": [{"charges": "0/-1", "above_valence_band_eV": null, "below_conduction_band_eV": null}, {"charges": "-1/-2", "above_valence_band_eV": 1.45, "below_conduction_band_eV": 2.11}, {"charges": "-2/-3", "above_valence_band_eV": 1.79, "below_conduction_band_eV": 1.77}]}, "ground_state": {"method": "r²SCAN", "program": "our DFT code", "energy_above_hull_meV_per_atom": 34, "magnetic_order": "none"}, "notes_on_the_results": {"notes": ["Charges from +1 to −3 were calculated, in a supercell of 112 atoms whose images lie 10.5 Å apart. There, at one mean-value k-point, away from Γ, VASP relaxed 41 defect structures with PBEsol, and then, with r²SCAN, the best at each charge that the defect held. A relaxation stops, often at its first step in the second functional, once it is predicted to gain under 4 meV more in the first or 8 meV in the second, and that gain is counted. One that runs out of steps may have up to 50 meV left. The size correction (after Kumagai and Oba) uses a static permittivity of 11.4 to 11.6 by axis. Of two sites it is on the one that is lowest at a charge of −3, by 0.65 eV in PBEsol. Its other charges were started only there, and on another site its levels may differ.", "VASP then ran HSE06 on five of the defect's structures and on the perfect cell, with the atoms held. Those are the states that were stable in r²SCAN or might become so, and the hybrid hasn't tested any other charge. The valence-band top is the perfect cell's highest level, moved by r²SCAN's step from its k-point to the true top, and the gap of 3.6 eV is HSE06's by our DFT code.", "The study in r²SCAN has these doubts. At a charge of 0 no state was found that holds the hole tightly, but it may well trap itself on Co, so that charge's energy and levels aren't settled. The hybrid ran only on its structures, so a level beside a charge of 0 isn't settled here either.", "As the Fermi level rises through the gap, the defect's charge seems to go from 0 to −1, then −2, then −3. (0/−1) isn't settled, and came out 0.99 eV above the valence-band top and 2.57 eV below the conduction-band bottom. (−1/−2) lies 1.45 eV above the valence-band top and 2.11 eV below the conduction-band bottom. (−2/−3) lies 1.79 eV above the valence-band top and 1.77 eV below the conduction-band bottom. No positive state was found to be stable in the gap.", "Counting from the valence-band top, the study from r²SCAN's energies, in the same gap, has (0/−1) at 0.26 eV; (−1/−2) at 2.15 eV; (−2/−3) at 2.57 eV. Not all of that study's levels are settled.", "At a charge of −3, its 6 nearest O (at first 1.89 to 1.96 Å away) move about 0.2 Å outwards. At a charge of −2, with one unpaired electron and 68% of the atoms' spin on one Co, its 6 nearest O (at first 1.89 to 1.96 Å away) move about 0.15 Å outwards. At a charge of −1, with two unpaired electrons and 72% of the atoms' spin on two Co, its 6 nearest O (at first 1.89 to 1.96 Å away) move about 0.15 Å outwards. At a charge of 0, with three unpaired electrons and 70% of the atoms' spin on two Co and one O, its 6 nearest O (at first 1.89 to 1.96 Å away) move about 0.2 Å outwards.", "At a charge of −1, HSE06 leaves a force of 1.4 eV/Å, net of any in the perfect cell, on an atom, so that state might gain up to some tenths of an eV by relaxing.", "Each charge's spin was chosen at a k-point that splits degenerate levels, and in PBEsol unless another came close there, so a higher one may be the true one. The host's Co may turn high-spin beside a defect, which wasn't sought, so lower states may have been missed.", "The remaining notes are on the crystal's structure and ground state.", "The crystal lies 34 meV per atom above another structure of this formula, one from the Materials Project in space group Pmmn."], "on_the_method": {"known_error": "This sort of defect wasn't checked systematically, but donors' levels deeper than 0.1 eV were 0.3 eV from measured ones on average, and anion vacancies' 0.5 eV."}}, "run_times": {"this_property": ["Our DFT code, r²SCAN single point (28 atoms, 40 k-points): 13 s on 4 vCPUs (AMD EPYC).", "Our DFT code, HSE06 single point with band energies (28 atoms, 81 k-points, bands at 4 k-points): 5.1 min on 16 vCPUs (AMD EPYC).", "Our DFT code, r²SCAN single point with band energies (28 atoms, 108 k-points, bands at 4 k-points): 30 s on 4 vCPUs (AMD EPYC).", "Our DFT code, r²SCAN DFPT Γ-point phonons, permittivity and Born charges with their ground state (28 atoms, 108 k-points, further k-points of its own for the field's response): 1.9 min on 16 vCPUs (AMD EPYC).", "pydefect, finite-size charge corrections, 54 runs: 2 to 5 s each on 4 vCPUs, summing to 2.7 min.", "Its runs, timed or not, include those on the perfect crystal, and the semilocal search for the defect's structures."]}}